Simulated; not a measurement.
{"formula": "Sc3PdAl3Sn2", "space_group": "P-62m", "property": "plasma frequency and Fermi velocity", "method": {"name": "r²SCAN", "program": "The DFT code and BoltzTraP2 26.3.1", "known_error": "In our tests on 28 metals, its plasma frequencies missed the measured ones by 13% in the median and were mostly too high, most of all in the magnets Fe and FeSn, at 1.7 and 2.6 times the measured."}, "notes": ["BoltzTraP2 interpolated the bands from 252 irreducible k-points. The sums over the Fermi surface are at 300 K, without spin–orbit coupling. The plasma frequency is Drude's, unscreened. All electrons are taken to have one mean free path λ, which isn't calculated. Correlations that make electrons heavier are left out."], "structure": {"cell": {"a": 6.99, "c": 4.164}, "sites": [["Sc", "3f", 0.4012, 0, 0], ["Pd", "1a", 0, 0, 0], ["Al", "3g", 0.7725, 0, 0.5], ["Sn", "2d", "1/3", "2/3", 0.5]], "relaxed_in": "r²SCAN", "starting_structure": "a calculated one from the Alexandria database"}, "values": {"plasma_frequency_eV": 3.12, "rms_fermi_velocity_1e5_m_per_s": 4.14, "resistivity_times_mean_free_path_1e-16_ohm_m2": 22.2, "lowest_plasma_frequency_eV": 2.5, "highest_plasma_frequency_eV": 3.39, "resistivity_times_mean_free_path_along_best_axis_1e-16_ohm_m2": 18.9, "resistivity_times_mean_free_path_along_worst_axis_1e-16_ohm_m2": 34.3}, "ground_state": {"method": "r²SCAN", "program": "dft", "energy_above_hull_meV_per_atom": 24, "magnetic_order": "none"}, "notes_on_the_results": {"notes": ["The plasma frequency is 3.39 eV in the ab plane and 2.50 along c, with a root mean square of 3.12. On their own k-mesh, these sums have 0.43 states per eV and atom at the Fermi level.", "The resistivity times λ is 18.9 × 10⁻¹⁶ Ω m² in the ab plane and 34.3 along c, with a harmonic mean of 22.2."]}, "run_times": {"this_property": ["r²SCAN single point with band energies (9 atoms, 360 k-points, bands at 48 k-points): 19 s on 4 vCPUs (AMD EPYC).", "r²SCAN single point with band energies, 4 runs (9 atoms, 360 k-points): from 12 s (bands at 126 k-points) to 15 s (bands at 320 k-points) on 16 vCPUs (AMD EPYC), summing to 54 s.", "BoltzTraP2, band interpolation and Boltzmann transport, 3 runs (9 atoms, 6 bands): from 4 s (126 irreducible k-points) to 5 s (48 irreducible k-points) on 4 vCPUs (AMD EPYC), summing to 13 s.", "Together these used 17 vCPU-minutes."]}}